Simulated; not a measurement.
{"what": "Modifying a surface, as before an etch: added Br, on bare VN(100)", "coverage": "4 Br atoms in the cell, which is 6.0 per nm², or 1/2 for each (1×1) cell of the unreconstructed face", "series": "The coverage changes, through 1, 2, 4, 6, 8 and 12 in the cell.", "method": "Plane-wave PAW DFT in our DFT code, with a smooth cutoff centred on 570 eV, a shifted 4×4 mesh, a dipole correction, and Gaussian smearing of 0.2 eV, extrapolated to zero. Slabs and gases were relaxed in r²SCAN+rVV10. RPBE and rev-vdW-DF2 are single points on the r²SCAN+rVV10 structures and lattice, and of those only rev-vdW-DF2 has dispersion. The cell keeps the untreated lattice, so a modified layer can be strained. Energies have no zero-point, thermal or spin–orbit terms, and none is a barrier. Each slab's energy had a search for lower electronic states, spin-polarised ones included. Each gas is the lowest of a few shapes, in each functional's own lowest spin, which needn't be the measured ground state.", "starting_surface": "V₃₂N₃₂, over 67.0 Å². The slab was cut from the bulk crystal, with 4 atomic layers. The lowest 2 are held at the bulk's places.", "search": "Basin hopping with short anneals, on the learned potentials PET-MAD-XS and PET-MAD-S (1.6), which have no spin, tried 6,668 structures, with the added atoms on the surface, in its bonds and beneath it. The lowest structures on like materials and with other added elements were also tried here, first on a learned potential. The surface's own atoms could move, but none was added or lost. A structure didn't count if a molecule had come off, if two like added atoms had bonded, if one lay among the held atoms, or if it stood over 6 Å above the starting top. DFT calculated 16 of them and relaxed 4, with PET-MAD-S choosing the optimiser's steps. The lowest in this cell needn't be the real surface's form, nor one that it can reach.", "known_errors": "This surface's values haven't been checked against measurements. On elemental metals, r²SCAN+rVV10 overbound 14 measured adatoms by a mean 12% of their bonds (0.41 eV), and RPBE erred by 5%. Against nine measured enthalpies of reactions among main-group gases, the bare electronic energies were off by a mean 2% (0.16 eV) in r²SCAN+rVV10, 8% in RPBE, 5% in rev-vdW-DF2 and 2% in HSE06. Against four of tungsten's fluorides, which also lack spin–orbit coupling, r²SCAN+rVV10 overbound by a mean 7% (0.9 eV). Removal energies haven't been checked against measurements, and aren't etch rates. They can jump by several eV between coverages, with how well the hole heals. Of about 1,600 whose remaining atoms another calculation also reached, a fifth were over 10% lower with the rest in its lowest known form. RPBE's removal energies can be far below the others'. In one test each on Si, TiN and HfO₂, relaxing the slabs in RPBE at its own volume raised them by 1, 5 and 19% (up to 0.65 eV), which closed under a fifth of that difference. A second search, twice as hard and from another seed, ended over 0.05 eV a cell above or below the first in 3 of 78 plain overlayers, and in 33 of 76 rebuilt layers. Those 33 differed by a median 3% of the mean reaction energy (0.04 eV), and four by over 10%. On the same structures and one k-point, VASP differed from our DFT code by a mean 0.7% in both 173 reaction energies (0.01 eV) and 100 removal energies (0.03 eV). Lower structures can still have been missed. A rebuilt layer's shift of levels depends on the structure that its search ended in, which all the methods share. In 76 such layers a second search moved it by a mean 22% (0.24 eV) in r²SCAN+rVV10, and by up to 2 eV, with a change of sign. It moved 78 plain overlayers' shifts by a mean 4%, and seven of those by 0.05 to 0.5 eV. ", "doubts": ["Some of these results are doubtful; see the notes after them."], "lowest_structure_in_r²SCAN+rVV10": "Back bonds broken in the cell: 3. Added atoms that lie beneath a neighbour: 0. Atoms other than H, N, O, S and halogens that lie over 1.2 Å from the starting places that they best match: 1 V (up to 1.6 Å).", "reaction_energies_eV (negative is downhill)": [{"reaction": "1/2 Br₂(g) → Br(surface)", "mean_from_the_starting_surface": {"r²SCAN+rVV10": -1.72, "RPBE": -0.91, "rev-vdW-DF2": -1.25}, "methods_on_its_sign": "they agree", "mean_from_2_to_4_in_the_cell": {"r²SCAN+rVV10": -1.62, "RPBE": -0.78, "rev-vdW-DF2": -1.18}}, {"reaction": "Br(g) → Br(surface)", "mean_from_the_starting_surface": {"r²SCAN+rVV10": -2.89, "RPBE": -2.03, "rev-vdW-DF2": -2.49}, "methods_on_its_sign": "they agree"}, {"reaction": "HBr(g) → Br(surface) + 1/2 H₂(g)", "mean_from_the_starting_surface": {"r²SCAN+rVV10": -1.2, "RPBE": -0.44, "rev-vdW-DF2": -0.81}, "methods_on_its_sign": "they agree"}], "taking_off_an_atom": {"about": "The energy to take one atom of the surface into the gas, alone or with ligands from within 5 Å. PET-MAD-S ranked up to 12 unlike atoms that have enough within that reach, mostly with only their own and the nearest others, and DFT relaxed what the easiest of those left behind. That had no further search, so each value is an upper bound on its reaction's energy in this cell. A lone atom was taken from a modified site. Bonds and moves are net changes, since a like atom can drop into the hole. Only these products were tried.", "from_this_surface": [{"leaves_as": "VBr(g)", "its_unpaired_electrons_in_r²SCAN+rVV10": 4, "energy_eV": {"r²SCAN+rVV10": 6.42, "RPBE": 4.65, "rev-vdW-DF2": 6.06}, "methods_on_the_sign": "they agree", "bonds_cut": {"V–N": 2, "V–Br": 3}, "its_ligands": "It had 1 of its 1 ligand already.", "atoms_tried": 7, "largest_move_of_the_rest_Å": 0.73, "doubts": ["Some of these results are doubtful; see the notes after them."], "notes_on_the_results": {"doubts": ["It's magnetic in r²SCAN+rVV10 (33.9 μB over all atoms) but hardly or not at all in rev-vdW-DF2, so that may be r²SCAN's known excess of magnetism.", "In r²SCAN+rVV10 the program warned of: unconfirmed state.", "In RPBE the program warned of: unconfirmed state.", "In rev-vdW-DF2 the program warned of: unconfirmed state."]}}, {"leaves_as": "VBr₄(g)", "its_unpaired_electrons_in_r²SCAN+rVV10": 1, "energy_eV": {"r²SCAN+rVV10": 4.25, "RPBE": 1.05, "rev-vdW-DF2": 3.02}, "methods_on_the_sign": "they agree", "bonds_cut": {"V–N": 5, "V–Br": 7}, "net_bonds_gained_by_the_rest": {"V–N": 3}, "its_ligands": "It had none of its 4 ligands, and took 4 from other atoms.", "atoms_tried": 4, "largest_move_of_the_rest_Å": 1.52, "doubts": ["Some of these results are doubtful; see the notes after them."], "notes_on_the_results": {"doubts": ["It's magnetic in r²SCAN+rVV10 (34.9 μB over all atoms) but hardly or not at all in rev-vdW-DF2, so that may be r²SCAN's known excess of magnetism.", "In r²SCAN+rVV10 the program warned of: unconfirmed state.", "In RPBE the program warned of: unconfirmed state.", "In rev-vdW-DF2 the program warned of: unconfirmed state."]}}], "from_the_starting_surface": [{"leaves_as": "V(g)", "its_unpaired_electrons_in_r²SCAN+rVV10": 5, "energy_eV": {"r²SCAN+rVV10": 7.63, "RPBE": 6.79, "rev-vdW-DF2": 8.02}, "methods_on_the_sign": "they agree", "bonds_cut": {"V–N": 5}, "atoms_tried": 1, "largest_move_of_the_rest_Å": 0.19, "doubts": ["Some of these results are doubtful; see the notes after them."], "with_the_rest_in_its_lowest_known_form": {"about": "Another calculation reached a lower structure of the remaining atoms, by taking VBr₄ off the surface with added Br (4 in the cell). Getting there from this one may take several hops, which weren't calculated, or only another order of the spins.", "energy_eV": {"r²SCAN+rVV10": 7.47, "RPBE": 6.84, "rev-vdW-DF2": 8.05}, "doubts": ["Some of these results are doubtful; see the notes after them."], "notes_on_the_results": {"doubts": ["It's magnetic in r²SCAN+rVV10 (34.9 μB over all atoms) but hardly or not at all in rev-vdW-DF2, so that may be r²SCAN's known excess of magnetism.", "In r²SCAN+rVV10 the program warned of: unconfirmed state.", "In RPBE the program warned of: unconfirmed state.", "In rev-vdW-DF2 the program warned of: unconfirmed state."]}}, "notes_on_the_results": {"doubts": ["It's magnetic in r²SCAN+rVV10 (34.2 μB over all atoms) but hardly or not at all in rev-vdW-DF2, so that may be r²SCAN's known excess of magnetism.", "In r²SCAN+rVV10 the program warned of: unconfirmed state.", "In RPBE the program warned of: unconfirmed state.", "In rev-vdW-DF2 the program warned of: unconfirmed state."]}}]}, "the_modified_layer": {"about": "All in r²SCAN+rVV10, as means over each group. For the surface's own atoms, two numbers are the values before and after the modification. Bonds are judged by distance. A back bond joins two of the starting surface's atoms, other than H and terminal groups, and counts as broken once it's 25% longer or another atom has gone into it. ICOHP (more negative for a stronger covalent bond, and not a bond energy) and the bond order ICOBI come from our DFT code's own, still provisional projection, and compare only between bonds of the same elements. Bader's charges are left out where their basins are in doubt. Löwdin's depend on the projection, and show only trends.", "added_atoms": [{"atoms": "3 Br, bonded to 2 V", "height_over_those_Å": 1.9, "Bader_charge_e": -0.54, "Löwdin_charge_e": -0.29, "Br–V": {"length_Å": 2.584, "range_Å": [2.52, 2.67], "ICOHP_eV": -2.36, "ICOBI": 0.46}}, {"atoms": "1 Br, bonded to 1 V", "height_over_those_Å": 2.38, "Bader_charge_e": -0.52, "Löwdin_charge_e": -0.32, "Br–V": {"length_Å": 2.432, "ICOHP_eV": -3.46, "ICOBI": 0.72}}], "lowest_and_highest_added_atom_over_the_starting_top_Å": [2.4, 2.45], "mean_distance_to_the_nearest_like_added_atom_Å": {"Br": 3.71}, "the_surface's_atoms": [{"atoms": "4 V, bonded to 1 Br of the added atoms", "rise_Å": 0.17, "Bader_charge_e": [1.71, 1.76], "change_of_Löwdin_charge_e": -0.01, "size_of_the_Hirshfeld_moment_μB": [0.84, 0.98], "back_bonds_an_atom": {"before": 5.0, "kept": 5.0}, "kept_back_bonds": {"to": "N", "length_Å": [2.034, 2.067], "ICOHP_eV": [-3.53, -3.35], "ICOBI": [0.572, 0.522]}}, {"atoms": "1 V, bonded to 3 Br of the added atoms", "rise_Å": 1.38, "Bader_charge_e": [1.71, 1.61], "change_of_Löwdin_charge_e": 0.06, "size_of_the_Hirshfeld_moment_μB": [0.93, 2.04], "back_bonds_an_atom": {"before": 5.0, "kept": 2.0, "broken": 3.0}, "kept_back_bonds": {"to": "N", "length_Å": [2.057, 2.045], "ICOHP_eV": [-3.4, -3.26], "ICOBI": [0.543, 0.527]}}], "broken_back_bonds_in_the_cell": 3, "the_cell's_net_and_summed_absolute_moments_μB": {"before": [5.45, 36.8], "after": [6.84, 37.3], "note": "19.1 of that last sum lies on the held atoms at the slab's back, and not in the modified layer."}}, "levels_eV": {"work_function_before_and_after": {"r²SCAN+rVV10": [3.64, 5.97], "RPBE": [3.5, 5.4], "rev-vdW-DF2": [4.04, 5.65]}, "its_change": {"r²SCAN+rVV10": 2.33, "RPBE": 1.9, "rev-vdW-DF2": 1.61}}, "other_structures": {"others_that_r²SCAN+rVV10_relaxed_to_within_0.01_to_0.2_eV_a_cell": 3, "some_with_other_sites_or_bonds (which needn't be the next lowest)": [{"r²SCAN+rVV10_energy_above_this_one_eV_a_cell": 0.06, "added_atoms": "4 Br bonded to 1 V. Broken bonds of the surface's own: 0."}]}, "structure": {"about": "Relaxed in r²SCAN+rVV10, in Cartesian Å, and without its 32 deepest atoms.", "cell": [[8.183, 0.0, 0.0], [0.0, 8.183, 0.0], [0.0, 0.0, 26.0]], "added": ["Br 3.57 7.72 10.79", "Br 0.47 4.58 10.78", "Br 4.07 4.10 10.77", "Br 7.93 0.26 10.75"], "others": ["V 2.55 5.63 9.48", "V 0.15 8.13 8.37", "V 3.94 0.06 8.33", "V 8.12 4.26 8.31", "N 4.10 1.99 8.31", "N 6.19 4.08 8.30", "N 8.12 6.17 8.27", "N 1.99 0.05 8.25", "N 4.12 6.09 8.24", "V 4.27 3.92 8.24", "N 6.12 8.13 8.24", "N 0.06 2.08 8.23", "V 6.27 1.91 8.23", "N 2.11 4.09 8.22", "V 6.09 6.27 8.10", "V 1.95 2.11 8.10", "V 0.04 6.14 6.34", "V 4.06 6.14 6.28", "V 2.06 4.20 6.27", "V 2.02 8.09 6.22", "N 0.01 0.00 6.21", "N 2.05 2.06 6.21", "N 6.13 6.13 6.20", "V 4.12 2.02 6.19", "V 6.16 4.07 6.19", "N 0.02 4.13 6.19", "V 8.18 2.09 6.19", "N 4.07 8.17 6.19", "V 6.13 0.00 6.18", "N 6.15 2.04 6.18", "N 4.10 4.08 6.17", "N 2.06 6.14 6.12"]}, "notes_on_the_results": {"doubts": ["It's magnetic in r²SCAN+rVV10 (37.3 μB over all atoms) but hardly or not at all in rev-vdW-DF2, so that may be r²SCAN's known excess of magnetism.", "In r²SCAN+rVV10 the program warned of: unconfirmed state.", "In RPBE the program warned of: unconfirmed state.", "In rev-vdW-DF2 the program warned of: unconfirmed state.", "Of the starting surface: It's magnetic in r²SCAN+rVV10 (36.8 μB over all atoms) but hardly or not at all in rev-vdW-DF2, so that may be r²SCAN's known excess of magnetism.", "Of the starting surface: In r²SCAN+rVV10 the program warned of: unconfirmed state.", "Of the starting surface: In RPBE the program warned of: unconfirmed state.", "Of the starting surface: In rev-vdW-DF2 the program warned of: unconfirmed state."]}, "run_times": ["r²SCAN+rVV10 relaxation of the starting surface in our DFT code, with other functionals' single points (64 atoms): 5,488 s on 16 vCPUs (AMD EPYC).", "r²SCAN+rVV10 relaxations of a gas in our DFT code, with other functionals' single points, 7 runs (1 to 5 atoms): 29 to 2,815 s each on 8 vCPUs (AMD EPYC, AMD EPYC 9755).", "relaxations with the treatment undone, on the learned potential PET-MAD-S (1.6): 69 s on 32 vCPUs (AMD EPYC 9755).", "r²SCAN+rVV10 relaxations of the surfaces that products leave behind, in our DFT code, with other functionals' single points, 3 runs (63 to 66 atoms): 2,286 to 7,359 s each on 32 vCPUs (AMD EPYC, AMD EPYC 9755).", "basin hopping on the learned potentials PET-MAD-XS and PET-MAD-S (1.6), 2 runs (68 atoms): 527 to 953 s each on 16 vCPUs (AMD EPYC, Intel Xeon).", "r²SCAN+rVV10 relaxations of a coverage's candidates in our DFT code, with other functionals' single points (68 atoms): 6,997 s on 32 vCPUs (AMD EPYC).", "relaxations with a learned potential, and not DFT (68 atoms): 1 s on one shared H100."]}